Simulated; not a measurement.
{"formula": "K3Mn2I2Cl5", "space_group": "I4/mmm", "property": "orbital make-up of the electronic states", "method": {"name": "r²SCAN+U+rVV10 (U = 1.7 eV on Mn), with Löwdin's projections of the states", "program": "our DFT code", "known_error": "In our tests on eleven compounds of Cr to Ni, VASP's U, which acts on other orbitals than our DFT code's, gave the d states 1 to 9 points more of the valence edge, in one made the lowest empty state another band's, and moved the d states' centre up by up to 0.4 eV and the anion's p down by up to 0.6 in the five where those were compared, while another choice of orbitals often changes a share by 10 to 60% of itself."}, "notes": ["Our DFT code projects the states on free atoms' orbitals, made orthogonal by Löwdin's method, and our own script averages over energy, so counts and shares are approximate.", "A shell's centre is the mean energy of the middle 80% of its filled states, over all its element's atoms, and its marks are the means around their 10% and 90% points. Its count includes its share of the bonds, so a formally empty shell has one too.", "Energies are from the valence-band top, and states are counted down to −12 eV, or −17 for K 3p, I 5p and Cl 3p. A shell may have gaps between its marks, so its centre is a mean and needn't be a level. Weight in a distant band can pull a mark far out, and the centre too.", "The U lowers the filled states of the shell that it acts on and raises the empty ones, so these figures depend on its size.", "The shares of the highest filled and the lowest empty state are means over any states that are degenerate with them. Those within 0.3 eV can differ, since a flatter band nearby can outweigh that state.", "The rest of the states lies in shells that aren't named, such as most elements' outer s, or in no orbital, as between the atoms. Most metals' empty p shells aren't projected on, so their neighbours' counts and shares take in part of that weight.", "These states are calculated without spin–orbit coupling, which would split I 5p.", "The remaining notes are on the crystal's structure and ground state.", "In our tests on five chlorides and bromides, the gap in r²SCAN with a U was up to 1.5 eV too narrow.", "With spin–orbit coupling a gap in r²SCAN+U+rVV10 is usually too narrow, so it needn't be nearer the real one than the gap without.", "r²SCAN+U+rVV10 can choose the wrong magnetic order, or give one to a crystal that really has none."], "structure": {"cell": {"a": 5.034, "c": 27.229}, "sites": [["K", "2a", 0, 0, 0], ["K", "4e", 0, 0, 0.1701], ["Mn", "4e", 0, 0, 0.4068], ["I", "4e", 0, 0, 0.3018], ["Cl", "2b", 0, 0, 0.5], ["Cl", "8g", 0, 0.5, 0.0889]], "relaxed_in": "r²SCAN+U+rVV10 (U = 1.7 eV on Mn)", "starting_structure": "a calculated one from the Alexandria database"}, "values": {"filled_shells": {"K 3p": {"electrons_per_atom": 6.0, "centre_eV": -12.48, "lower_mark_eV": -12.6, "upper_mark_eV": -12.4}, "Mn 3d": {"electrons_per_atom": 5.2, "centre_eV": -3.02, "lower_mark_eV": -4.3, "upper_mark_eV": -1.0}, "I 5p": {"electrons_per_atom": 5.7, "centre_eV": -0.75, "lower_mark_eV": -2.2, "upper_mark_eV": -0.2}, "Cl 3p": {"electrons_per_atom": 5.7, "centre_eV": -2.5, "lower_mark_eV": -4.3, "upper_mark_eV": -1.2}}, "shares_within_0.3_eV_of_the_valence_band_top_percent": {"I 5p": 74, "Cl 3p": 13, "Mn 3d": 11, "the rest": 2}, "shares_within_0.3_eV_of_the_conduction_band_bottom_percent": {"Mn 3d": 85, "Cl 3p": 2, "I 5p": 1, "the rest": 12}, "shares_of_the_highest_filled_state_percent": {"I 5p": 58, "Cl 3p": 22, "Mn 3d": 18, "the rest": 2}, "shares_of_the_lowest_empty_state_percent": {"Mn 3d": 65, "I 5p": 3, "the rest": 32}}, "ground_state": {"method": "r²SCAN+U+rVV10", "program": "our DFT code", "energy_above_hull_meV_per_atom": 2, "magnetic_order": "antiferromagnetic"}, "notes_on_the_results": {"notes": ["The highest energy at which K 3p holds most of the states is −12.39 eV, and the next band begins 1.25 eV above that."]}, "run_times": {"this_property": ["Our DFT code, r²SCAN+U+rVV10 single point with density of states (24 atoms, 4×4×4 k-mesh, 8×8×8 k-mesh for the density of states, spin-polarised): 6.5 min on 16 vCPUs (Intel Xeon)."]}}